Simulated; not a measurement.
{"formula": "Ag2HfF6", "space_group": "P2_1/c", "property": "spin–orbit splittings at the band edges", "method": {"name": "r²SCAN with spin–orbit coupling", "program": "dft", "known_error": "In our tests on 11 semiconductors with no atom heavier than tellurium, r²SCAN's split-off energies were typically 5% under the measured ones (in Carrier and Wei, arXiv:cond-mat/0403409), while its gaps are usually too narrow, and its spin splittings have had only one test against measurement (Sakano et al., arXiv:1205.3005)."}, "notes": ["The bands, and so the gap, were made self-consistent with spin–orbit coupling, with no atom moved.", "The crystal has an inversion, which with time reversal keeps every level twofold, so no band's spins are split.", "Coordinates of k are in the reciprocal axes of the conventional cell.", "The remaining notes are on the crystal's structure and ground state.", "r²SCAN puts Cu's and Ag's filled d levels too high, so such a compound's gap is typically 1 to 2 eV too narrow, and can close."], "caution": "The crystal's structure or ground state is in some doubt; see the notes after the results.", "values": {"r²SCAN_gap_without_the_coupling_eV": 2.88, "r²SCAN_gap_with_the_coupling_eV": 2.79, "valence_top_at": "near k = (0.33, 0, −0.17)", "conduction_bottom_at": "Γ", "valence_spin_splitting_meV": 0, "valence_spin_splitting_coefficient_α_eV_Å": 0, "conduction_spin_splitting_meV": 0, "conduction_spin_splitting_coefficient_α_eV_Å": 0}, "structure": {"cell": {"a": 5.906, "b": 6.04, "c": 9.675, "beta": 118.43}, "sites": [["Ag", "4e", 0.322, 0.0718, 0.7688], ["Hf", "2a", 0, 0, 0], ["F", "4e", 0.0385, 0.1036, 0.2067], ["F", "4e", 0.2427, 0.7478, 0.1069], ["F", "4e", 0.3122, 0.1788, 0.04]], "relaxed_in": "r²SCAN", "starting_structure": "a calculated one from the Open Quantum Materials Database"}, "ground_state": {"method": "r²SCAN", "program": "dft", "energy_above_hull_meV_per_atom": 74, "magnetic_order": "none"}, "notes_on_the_results": {"notes": ["Without the coupling, neither edge is a threefold level that lies clear of the other bands, so no split-off energy is given.", "The remaining notes are on the crystal's structure and ground state.", "The crystal's relaxation moved far from the starting structure.", "The crystal lies 74 meV per atom above another structure of this formula, one built by analogy with a form of K₂HfF₆, in space group C2/c."]}, "run_times": {"this_property": ["r²SCAN+SOC single point with band energies (18 atoms, 36 k-points, with a search for the band edges over many further k-points): 17 s on 16 vCPUs (Intel Xeon)."]}}